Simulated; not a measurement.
{"formula": "MgV4O8F4", "space_group": "P1", "property": "effective masses", "method": {"name": "r²SCAN+U without spin–orbit coupling or phonons, as the bare bands' conductivity masses, averaged over each edge's carriers at 300 K", "program": "The DFT code and BoltzTraP2 26.3.1"}, "notes": ["A carrier's mass is the harmonic mean over directions.", "The distance to the next band is the least at one k-point, among the states within 0.1 eV of the edge.", "The moments are held in their order, which a real crystal may have lost at 300 K. Another order, even of nearly the same energy, can halve or double a heavy mass.", "Values are capped at 50 mₑ. A heavier mass is only rough, and the interpolation's noise can make it far too light.", "These masses can depend strongly on the U, and with the same U two codes differed by a quarter in one of our tests. Real carriers in such a crystal may hop as small polarons, which are left out.", "The remaining notes are on the crystal's structure and ground state.", "r²SCAN+U can choose the wrong magnetic order, or give one to a crystal that really has none.", "A U can give moments to a compound with one d electron that really has none, as it does the metal SrVO₃, and VO₂, whose ions really pair."], "caution": "Some of these results are doubtful; see the notes after them.", "structure": {"cell": {"a": 4.975, "b": 5.333, "c": 8.836, "alpha": 82.46, "beta": 77.57, "gamma": 67.19}, "sites": [["Mg", "1a", -0.0055, 0.0106, -0.0027], ["V", "1a", 0.0092, 0.6421, 0.4356], ["V", "1a", 0.2353, -0.0031, 0.6423], ["V", "1a", 0.3281, 0.434, 0.8979], ["V", "1a", 0.6595, 0.5443, 0.1654], ["O", "1a", -0.001, 0.6172, 0.0164], ["O", "1a", 0.0371, 0.3919, 0.5686], ["O", "1a", 0.1588, 0.8759, 0.4977], ["O", "1a", 0.267, 0.1811, 0.83], ["O", "1a", 0.3076, 0.5121, 0.3015], ["O", "1a", 0.3982, 0.6571, 0.7568], ["O", "1a", 0.6007, 0.3327, 0.0129], ["O", "1a", 0.7421, 0.6615, 0.3142], ["F", "1a", 0.4042, 0.8418, 0.0665], ["F", "1a", 0.6307, 0.954, 0.5415], ["F", "1a", 0.8825, 0.0284, 0.7837], ["F", "1a", 0.9195, 0.1751, 0.2011]], "relaxed_in": "r²SCAN+U (U = 1 eV on V)", "starting_structure": "a calculated one from the Materials Project"}, "values": {"electron_mass_mₑ": 3.2, "electron_masses_by_direction_mₑ": {"along a": 1.1, "at 4° from the normal to the ac plane": "over 50", "normal to the ab plane": "over 50"}, "electron_density_of_states_mass_mₑ": 6.0, "effective_density_of_conduction_states_at_300_K_per_cm3": 3.7e+20, "distance_to_the_next_conduction_band_of_its_spin_eV": 0.28, "hole_mass_mₑ": 14, "hole_masses_by_direction_mₑ": {"at 5° from [1−10]": 5.2, "along [110]": "over 50", "normal to the ab plane": "over 50"}, "hole_density_of_states_mass_mₑ": 11, "effective_density_of_valence_states_at_300_K_per_cm3": 9.1e+20, "distance_to_the_next_valence_band_of_its_spin_eV": 0.13}, "ground_state": {"method": "r²SCAN+U", "program": "dft", "energy_above_hull_meV_per_atom": 94, "magnetic_order": "antiferromagnetic", "kind_of_order_is_decided_in_this_method": false}, "notes_on_the_results": {"notes": ["Electrons: 1.07 mₑ along a, 110 at 4° from the normal to the ac plane and 3100 normal to the ab plane, with a harmonic mean of 3.18. Their density-of-states mass, with all bands and valleys, is 5.99 mₑ. At the edge's own wavevector, the next band of its spin lies 0.35 eV higher. Among the states within 0.1 eV of the edge, that vertical distance falls to about 0.28 eV.", "Holes: 5.25 mₑ at 5° from [1−10], 58 along [110] and 23000 normal to the ab plane, with a harmonic mean of 14.4. Their density-of-states mass, with all bands and valleys, is 11.0 mₑ. At the edge's own wavevector, the next band of its spin lies 0.20 eV lower. Among the states within 0.1 eV of the edge, that vertical distance falls to about 0.13 eV.", "The gap of these bands, 0.95 eV, is well under HSE06's, 2.43, but HSE06 can overstate the gaps of such compounds, so either may be the nearer.", "The magnetic cell is twice as large as the crystal's primitive cell. That folds the bands, so the next band can be the same one, brought from another wavevector.", "The remaining notes are on the crystal's structure and ground state.", "The magnetic order is undecided, since the lowest states are too close to rank with confidence.", "The gap depends on the order: in r²SCAN+U and on the same k-points, another state, with a net moment of 2.0 μB per formula unit, has a gap that is 0.12 eV narrower."], "on_the_method": {"known_error": "We have no test on magnets or on bands as narrow as its electrons' and holes', whose masses depend strongly on the functional and the U, and whose real carriers often hop as small polarons."}}, "run_times": {"this_property": ["r²SCAN+U single point with band energies, 6 runs (34 atoms, 98 k-points, spin-polarised): from 70 s (bands at 1 k-point) to 5.2 min (bands at 320 k-points) on 16 vCPUs (AMD EPYC), summing to 19 min.", "BoltzTraP2, band interpolation and Boltzmann transport (34 atoms, 8 bands, 543 irreducible k-points): 9 s on 4 vCPUs (AMD EPYC).", "Together these used 5.1 vCPU-hours."]}}